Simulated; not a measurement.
{"formula": "Ni3Zn7", "space_group": "C2/m", "property": "plasma frequency and Fermi velocity", "method": {"name": "r²SCAN", "program": "The DFT code and BoltzTraP2 26.3.1", "known_error": "In our tests on 28 metals, its plasma frequencies missed the measured ones by 13% in the median and were mostly too high, most of all in the magnets Fe and FeSn, at 1.7 and 2.6 times the measured."}, "notes": ["BoltzTraP2 interpolated the bands from 10630 irreducible k-points. The sums over the Fermi surface are at 300 K, without spin–orbit coupling. The plasma frequency is Drude's, unscreened. All electrons are taken to have one mean free path λ, which isn't calculated. Correlations that make electrons heavier are left out."], "structure": {"cell": {"a": 13.255, "b": 3.74, "c": 5.14, "beta": 103.44}, "sites": [["Ni", "2a", 0, 0, 0], ["Ni", "4i", 0.1945, 0, 0.6095], ["Zn", "2c", 0, 0, 0.5], ["Zn", "4i", 0.2023, 0, 0.1213], ["Zn", "4i", 0.3924, 0, 0.6856], ["Zn", "4i", 0.4013, 0, 0.1891]], "relaxed_in": "r²SCAN", "starting_structure": "a calculated one from the Alexandria database"}, "values": {"plasma_frequency_eV": 6.59, "rms_fermi_velocity_1e5_m_per_s": 7.39, "resistivity_times_mean_free_path_1e-16_ohm_m2": 8.7, "lowest_plasma_frequency_eV": 6.03, "highest_plasma_frequency_eV": 6.95, "resistivity_times_mean_free_path_along_best_axis_1e-16_ohm_m2": 8.05, "resistivity_times_mean_free_path_along_worst_axis_1e-16_ohm_m2": 10.2}, "ground_state": {"method": "r²SCAN", "program": "dft", "energy_above_hull_meV_per_atom": 38, "magnetic_order": "none"}, "notes_on_the_results": {"notes": ["The plasma frequency is 6.95 eV at 2° from the normal to the ab plane, 6.74 along b and 6.03 at 2° from a, with a root mean square of 6.59. On their own k-mesh, these sums have 0.38 states per eV and atom at the Fermi level.", "The resistivity times λ is 8.05 × 10⁻¹⁶ Ω m² at 6° from c, 8.14 along b and 10.2 at 6° from the normal to the bc plane, with a harmonic mean of 8.70."]}, "run_times": {"this_property": ["r²SCAN single point with band energies, 16 runs (10 atoms, 405 k-points): from 12 s (bands at 176 k-points) to 30 s (bands at 1,728 k-points) on 16 vCPUs (AMD EPYC), summing to 5.8 min.", "BoltzTraP2, band interpolation and Boltzmann transport, 3 runs (10 atoms, 6 bands): from 12 s (176 irreducible k-points) to 17 s (1,318 irreducible k-points) on 4 vCPUs (AMD EPYC), summing to 41 s.", "BoltzTraP2, band interpolation and Boltzmann transport, 2 runs (10 atoms, 6 bands): 42 s (3,455 irreducible k-points) and 8.7 min (10,630 irreducible k-points) on 32 vCPUs (AMD EPYC).", "Together these used 6.6 vCPU-hours."]}}